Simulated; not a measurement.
{"property": "hyperfine couplings of a paramagnetic defect, as ESR and ENDOR would see them", "host": "diamond", "formula": "C", "defect": "B on a site of C next to an interstitial C", "symbol": "B_C–C_i", "charge": 0, "spin_S": "1/2", "method": "Every coupling is calculated by DFT, and not measured, in the plane-wave PAW program VASP 6.6.1 (a patched build), with the tensors as in Szász, Hornos, Marsman and Gali (Phys. Rev. B 88, 075202). Each is under its method's name: the screened hybrid HSE06; DD-PBE0, an unscreened hybrid with a share of 1/ε∞ = 0.173 of exact exchange (with ε∞ from r²SCAN in our DFT code); the meta-GGA r²SCAN; or the GGA PBEsol. With less exact exchange a trapped carrier tends to spread further. The cell has 216 sites, on r²SCAN's lattice from our DFT code, with the Γ point alone, a cutoff of 400 eV and the PAW files B and C. The starting structure and the spin came from an earlier search over sites, shapes and spins, in r²SCAN and HSE06 in our DFT code. HSE06 relaxed it at that spin, aiming at forces under 0.05 eV/Å. Each method was then made self-consistent at that one structure and spin, from HSE06's orbitals. The contact term includes VASP's perturbative term for the core's polarisation at B and C, which VASP finds with a GGA's potential in every method. The calculation is scalar-relativistic, with no spin–orbit coupling, and so has no g shift and no orbital term. It has no vibrations either. Nuclear spins, moments and abundances are from EasySpin's table, after Stone (IAEA INDC(NDS)-0658 and 0650).", "lab_check": "For nuclei other than transition-metal guests' own, the method passed its check against 73 measured couplings of 45 centres: HSE06's median error in a coupling's size was 7%, with 65 within 30%. DD-PBE0's was 7%, r²SCAN's 10% and PBEsol's 19%. HSE06's median error in 16 measured quadrupole couplings' sizes was 8%, and 58 of 71 centres had the point group of their source's model. Signs weren't checked, and many of the measured values were read from abstracts or from others' tables. Another 8 measured centres have no finished calculation.", "known_error": "In tests in HSE06 on a few centres, the largest coupling of the atom with the most spin changed by up to 7% in a cell twice as large (5 centres, in SiC, AlN, Si₃N₄ and HfO₂), by up to 3% with a higher cutoff and finer grids (9 centres), and by under 1% when relaxed further (10). In the first two of those tests, weaker couplings changed by up to 11% and 6%. All of those were at the Γ point. For five more centres in smaller cells of InGaZnO₄, In₂O₃ and ZnO, three of them at a mean-value point, the higher cutoff and finer grids changed none by over 4%. In narrower gaps the spin reaches further, and the errors are larger: for Se⁺ in Si, in PBEsol, 512 sites on a mesh changed the nearest Si's coupling by about 20%, and a weaker one by over a factor of two. Each PAW file was tested on a few small radicals or free ions, against all-electron X2C in PySCF in the same functional, with the coupling's operator by our own code. Each isotope below has VASP's error in a for the worst test with s-like spin, and for the worst with pure p or d spin, whose a comes from polarisation alone, where there was such a test. Those errors are percentages of the all-electron HSE06 value, and a positive one lies on the side away from zero. With p or d spin, much of r²SCAN's and PBEsol's difference from HSE06 in a is this error in the core's treatment, so b and the atoms' spins compare the functionals more fairly. The field gradients weren't tested in that way. Quadrupole couplings of B, Zn, Ga, Ge and In may be somewhat off. Searching 61 defects again, with three times the random moves, found a lower state at 7 of their 183 stable charges (4%).", "definitions": "Couplings are for H = S·A·I, with the state's whole spin S, and include the sign of the isotope's magnetic moment. The isotropic part a is the contact term. The axial part b is half of the dipolar principal value of largest size, so an axial tensor has a + 2b along its axis and a − b across it. At g = 2, 28.0 MHz splits a line by 1 mT. Vzz is the electric field gradient's principal value of largest size, and η is |Vxx − Vyy|/|Vzz|. In the methods other than HSE06, b and Vzz are from the principal values whose axes lie nearest to HSE06's. An atom's spin is the net spin, in electrons, of all the space that is nearer to it than to any other atom, so a vacancy's is shared among its neighbours. The parts by angular momentum are those within its PAW sphere, which misses much of a diffuse orbital and can take in some of a neighbour's. Places are in Å from the defect's middle. They and the axes are in the Cartesian frame of the primitive cell below. A small v is a vacancy.", "structure_in_HSE06": {"in_words": "One B lies on a 4-fold site of C, with 5 C at 1.54 to 1.89 Å. One C lies 0.70 Å from a 4-fold site of C, with 2 C at 1.25 to 1.35 Å and 1 B at 1.54 Å. Those two atoms are 1.54 Å apart. Of the host's other atoms, these have drawn apart: C–C from 1.54 to 2.33 Å.", "atoms_as_element_x_y_z_spin": ["C -0.45 -0.30 -0.43 0.66", "B 0.63 -0.61 0.62 0.01", "C -0.18 0.90 -0.19 -0.02", "C -1.33 -0.77 -1.34 0.00", "C -0.34 -1.46 1.52 0.03", "C 1.52 -1.45 -0.35 0.03", "C 1.49 0.44 1.48 0.00", "C -2.17 -1.52 -0.34 0.04", "C -0.33 -1.52 -2.18 0.04"]}, "spin_on_all_atoms_by_element": {"HSE06": {"B": 0.01, "C": 0.99}, "DD-PBE0": {"B": 0.01, "C": 0.99}, "r²SCAN": {"B": 0.0, "C": 1.0}, "PBEsol": {"B": 0.01, "C": 0.99}}, "isotopes": {"¹³C": {"I": "1/2", "γ/2π_MHz/T": 10.708, "natural_abundance_percent": 1.07, "tests_on_radicals": {"with s-like spin": {"all_electron_a_in_HSE06_MHz": 288, "VASP's_error_percent": {"HSE06": 1, "r²SCAN": 9, "PBEsol": 5}}, "with pure p spin": {"all_electron_a_in_HSE06_MHz": 83.2, "VASP's_error_percent": {"HSE06": 5, "r²SCAN": 40, "PBEsol": 19}}, "VASP's_error_in_b_in_HSE06_percent": 3}}, "¹¹B": {"I": "3/2", "γ/2π_MHz/T": 13.663, "Q_barn": 0.04059, "natural_abundance_percent": 80.1, "tests_on_radicals": {"with s-like spin": {"all_electron_a_in_HSE06_MHz": 375, "VASP's_error_percent": {"HSE06": 1, "r²SCAN": 2, "PBEsol": 4}}, "with pure p spin": {"all_electron_a_in_HSE06_MHz": -22.0, "VASP's_error_percent": {"HSE06": 99, "r²SCAN": -81, "PBEsol": 5}}, "VASP's_error_in_b_in_HSE06_percent": 2}}}, "about_the_shells": "No symmetry was imposed on the runs. The approximate point group has those of the crystal's operations that keep the nearby atoms within 0.07 Å (0.2 Å in a flexible network, if its bonds match), and the main spins and their couplings within 15%, in HSE06 or on a mesh if one was run. Spins and tensors are averaged over it, since the supercell and its k-point often have less symmetry than the defect. Where they split like nuclei by more than that, the group found is too low. A shell is the nuclei of one element that lie about as far from the defect's middle and whose principal values match within about 5% of the largest, by symmetry or by chance. Its values are their mean, and its place, neighbours and axis are those of one of them. Only the defect's own atoms, those with the most spin and the most strongly coupled are given, and none that lies nearly as close to the defect's image in the next cell. The values are for one frozen structure, whose spin can be gathered on fewer atoms than ESR finds. A real centre that hops or tunnels between like distortions shows their average, and one on another of the host's sites may differ.", "approximate_point_group": "Cs", "shells": [{"nucleus": "¹³C", "count": 1, "role": "the defect's own and the one with the most spin in HSE06", "place_Å": "-0.45 -0.30 -0.43", "neighbours": "2 C at 1.25 to 1.35 Å and 1 B at 1.54 Å", "spin_on_each_atom": {"HSE06": 0.66, "DD-PBE0": 0.646, "r²SCAN": 0.665, "PBEsol": 0.592}, "spin_in_its_sphere_in_HSE06": {"s": 0.027, "p": 0.436}, "isotropic_a_MHz": {"HSE06": 96.2, "DD-PBE0": 85.4, "r²SCAN": 147, "PBEsol": 56.6}, "core's_part_of_a_in_HSE06_MHz": -96.4, "axial_b_MHz": {"HSE06": 78.4, "DD-PBE0": 77.6, "r²SCAN": 80.7, "PBEsol": 71.6}, "principal_values_in_HSE06_MHz": [253, 22.7, 12.9], "axis_of_b_in_HSE06": "0.71 0.00 -0.71"}, {"nucleus": "¹³C", "count": 1, "role": "the defect's own", "place_Å": "-0.18 0.90 -0.19", "from_the_nearest_atom_with_the_most_spin_Å": 1.25, "neighbours": "3 C at 1.25 to 1.44 Å and 1 B at 1.89 Å", "spin_on_each_atom": {"HSE06": -0.02, "DD-PBE0": -0.015, "r²SCAN": -0.026, "PBEsol": -0.002}, "spin_in_its_sphere_in_HSE06": {"s": -0.006, "p": -0.033}, "isotropic_a_MHz": {"HSE06": -34.6, "DD-PBE0": -31.5, "r²SCAN": -38.5, "PBEsol": -22.9}, "core's_part_of_a_in_HSE06_MHz": 6.79, "axial_b_MHz": {"HSE06": -5.97, "DD-PBE0": -5.59, "r²SCAN": -6.06, "PBEsol": -4.67}, "principal_values_in_HSE06_MHz": [-46.5, -30.5, -26.7], "axis_of_b_in_HSE06": "0.70 -0.10 0.70"}, {"nucleus": "¹¹B", "count": 1, "role": "the defect's own", "place_Å": "0.63 -0.61 0.62", "from_the_nearest_atom_with_the_most_spin_Å": 1.54, "neighbours": "5 C at 1.54 to 1.89 Å", "spin_on_each_atom": {"HSE06": 0.008, "DD-PBE0": 0.009, "r²SCAN": 0.004, "PBEsol": 0.013}, "spin_in_its_sphere_in_HSE06": {"s": -0.003, "p": -0.004}, "isotropic_a_MHz": {"HSE06": -16.5, "DD-PBE0": -15.4, "r²SCAN": -19.9, "PBEsol": -11.4}, "core's_part_of_a_in_HSE06_MHz": 0.36, "axial_b_MHz": {"HSE06": 2.15, "DD-PBE0": 2.08, "r²SCAN": 1.97, "PBEsol": 1.85}, "principal_values_in_HSE06_MHz": [-20.5, -16.8, -12.2], "quadrupole_coupling_eQVzz/h_MHz": {"HSE06": 1.78, "DD-PBE0": 1.77, "r²SCAN": 1.79, "PBEsol": 1.71}, "η_in_HSE06": 0.3}, {"nucleus": "¹³C", "count": 2, "place_Å": "-1.18 1.45 0.68", "from_the_nearest_atom_with_the_most_spin_Å": 2.2, "neighbours": "4 C at 1.44 to 1.58 Å", "spin_on_each_atom": {"HSE06": 0.047, "DD-PBE0": 0.046, "r²SCAN": 0.048, "PBEsol": 0.045}, "spin_in_its_sphere_in_HSE06": {"s": 0.01, "p": 0.029}, "isotropic_a_MHz": {"HSE06": 70.7, "DD-PBE0": 70.1, "r²SCAN": 75.9, "PBEsol": 70.2}, "core's_part_of_a_in_HSE06_MHz": -4.94, "axial_b_MHz": {"HSE06": 6.28, "DD-PBE0": 6.22, "r²SCAN": 6.44, "PBEsol": 5.89}, "principal_values_in_HSE06_MHz": [83.2, 65.0, 63.7], "axis_of_b_in_HSE06": "-0.48 0.74 0.47"}, {"nucleus": "¹³C", "count": 2, "place_Å": "-0.33 -1.52 -2.18", "from_the_nearest_atom_with_the_most_spin_Å": 2.13, "neighbours": "4 C at 1.49 to 1.56 Å", "spin_on_each_atom": {"HSE06": 0.036, "DD-PBE0": 0.036, "r²SCAN": 0.036, "PBEsol": 0.036}, "spin_in_its_sphere_in_HSE06": {"s": 0.006, "p": 0.018}, "isotropic_a_MHz": {"HSE06": 47.5, "DD-PBE0": 46.7, "r²SCAN": 50.4, "PBEsol": 44.7}, "core's_part_of_a_in_HSE06_MHz": -2.84, "axial_b_MHz": {"HSE06": 4.27, "DD-PBE0": 4.23, "r²SCAN": 4.29, "PBEsol": 4.04}, "principal_values_in_HSE06_MHz": [56.0, 43.6, 42.8], "axis_of_b_in_HSE06": "-0.47 0.64 0.60"}, {"nucleus": "¹³C", "count": 2, "place_Å": "1.52 -1.45 -0.35", "from_the_nearest_atom_with_the_most_spin_Å": 2.29, "neighbours": "3 C at 1.53 to 1.55 Å and 1 B at 1.57 Å", "spin_on_each_atom": {"HSE06": 0.033, "DD-PBE0": 0.033, "r²SCAN": 0.033, "PBEsol": 0.033}, "spin_in_its_sphere_in_HSE06": {"s": 0.004, "p": 0.018}, "isotropic_a_MHz": {"HSE06": 34.0, "DD-PBE0": 33.0, "r²SCAN": 36.0, "PBEsol": 30.5}, "core's_part_of_a_in_HSE06_MHz": -3.13, "axial_b_MHz": {"HSE06": 3.88, "DD-PBE0": 3.84, "r²SCAN": 3.99, "PBEsol": 3.69}, "principal_values_in_HSE06_MHz": [41.7, 30.6, 29.6], "axis_of_b_in_HSE06": "0.68 -0.56 -0.48"}, {"nucleus": "¹³C", "count": 1, "place_Å": "-1.33 -0.77 -1.34", "from_the_nearest_atom_with_the_most_spin_Å": 1.35, "neighbours": "4 C at 1.35 to 1.54 Å", "spin_on_each_atom": {"HSE06": 0.0, "DD-PBE0": 0.002, "r²SCAN": -0.007, "PBEsol": 0.012}, "spin_in_its_sphere_in_HSE06": {"s": -0.004, "p": -0.018}, "isotropic_a_MHz": {"HSE06": -24.9, "DD-PBE0": -22.7, "r²SCAN": -26.4, "PBEsol": -16.5}, "core's_part_of_a_in_HSE06_MHz": 3.51, "axial_b_MHz": {"HSE06": 2.09, "DD-PBE0": 2.04, "r²SCAN": 2.09, "PBEsol": 1.96}, "principal_values_in_HSE06_MHz": [-28.8, -25.1, -20.7]}, {"nucleus": "¹³C", "count": 2, "place_Å": "-1.20 -2.36 -3.04", "from_the_nearest_atom_with_the_most_spin_Å": 3.41, "neighbours": "4 C at 1.49 to 1.55 Å", "spin_on_each_atom": {"HSE06": 0.011, "DD-PBE0": 0.012, "r²SCAN": 0.012, "PBEsol": 0.012}, "spin_in_its_sphere_in_HSE06": {"s": 0.002, "p": 0.006}, "isotropic_a_MHz": {"HSE06": 13.9, "DD-PBE0": 14.0, "r²SCAN": 15.3, "PBEsol": 14.8}, "core's_part_of_a_in_HSE06_MHz": -1.09, "axial_b_MHz": {"HSE06": 1.61, "DD-PBE0": 1.61, "r²SCAN": 1.69, "PBEsol": 1.59}, "principal_values_in_HSE06_MHz": [17.1, 12.3, 12.2], "axis_of_b_in_HSE06": "0.49 0.58 0.65"}], "agreement_between_methods": {"about": "Each is against HSE06. The overlap is 1 − Σ|s − s′|/Σ(|s| + |s′|) over all atoms, and is 1 where their spins are the same. The counts and the mean are over the shells above that have a principal value of 5 MHz or more in HSE06, and the mean is of the changes' sizes, in the principal value whose axis lies nearest to that of HSE06's largest.", "DD-PBE0": {"overlap_of_the_atoms'_spins": 0.99, "shells_with_the_same_sign_of_a": "8 of 8", "same_strongest_shell": true, "mean_change_in_the_largest_principal_value_percent": 4}, "r²SCAN": {"overlap_of_the_atoms'_spins": 0.98, "shells_with_the_same_sign_of_a": "8 of 8", "same_strongest_shell": true, "mean_change_in_the_largest_principal_value_percent": 10}, "PBEsol": {"overlap_of_the_atoms'_spins": 0.93, "shells_with_the_same_sign_of_a": "8 of 8", "same_strongest_shell": true, "mean_change_in_the_largest_principal_value_percent": 16}}, "host_crystal": {"space_group": "Fd-3m", "primitive_cell_Å": ["0.0000 1.7799 -1.7799", "-1.7799 -1.7799 0.0000", "0.0000 1.7799 1.7799"], "supercell_matrix": [[-3, 0, 3], [-3, 0, -3], [-3, -6, -3]], "nearest_image_Å": 10.7}, "run_times": ["a rough start in PBEsol or PBEsol+U, an HSE06 relaxation, and the couplings in HSE06 and then in the three other methods, in VASP (217 atoms): 1,682 s on 16 vCPUs (Intel Xeon)."]}